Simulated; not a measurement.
{"material": "I4/mmm VNi₃(001) on Pnma Ni₂Si(001)", "family": "joints between two conductors", "design": {"substrate": "Ni2Si", "film": "VNi3", "fit": 1}, "method": "One abrupt interface between two stoichiometric slabs in vacuum, at 0 K, with the film strained to the substrate. Indices are on the axes of each space group's standard setting. Each crystal was relaxed beforehand in r²SCAN+rVV10 in VASP. The learned potential PET-MAD ranked its faces and endings, and with D3 chose the arrangement, and but for magnetic metals and some other magnets set the film's thinning and inner displacements and each slab's far face, which DFT holds as they are. r²SCAN+rVV10 in our DFT code (PAW, 480 eV, dipole correction) relaxed up to 6 Å on each side of the interface, and the same atoms of each slab alone, for up to three pairs of endings. The values are those of the pair with the highest work of separation less the cost of its two cuts, which is the potential's less what the bare slabs gain in DFT.", "check_against_measurements": {"summary": "The works were compared with published values for 30 pairs. The 6 pairs of solid elements, whose values rest on estimated surface energies, were 0.27 J/m² off (root mean square), but the 24 of a metal on a carbide, nitride or boride, mostly measured as liquid drops and then raised by 28% (the median by which the solid metals' calculated surface energies exceed their liquids' measured surface tensions), were 1.3 J/m² too high on average, and their differences hardly beat predicting none (1.15 against 1.26 J/m²). The work functions of 41 faces, nearly all of elements, were 0.31 eV off, and 0.11 eV too low on average. Works between other compounds, and the distance, are unchecked. About a fifth of the library was added after this comparison: most of its magnets, ordered alloys and semimetals, every crystal of over 24 atoms, and those with Pr, Nd or a noble gas.", "properties": {"work of separation": {"bar": "missed, with an error in a change of 1.18 J/m², against a bar of 0.45 and 1.44 for predicting no change", "least_change_taken_as_resolved": "1.45 J/m²"}, "contact potential": {"bar": "missed, with an error in a change of 0.41 eV, against a bar of 0.30 and 0.82 for predicting no change", "least_change_taken_as_resolved": "0.45 eV"}}}, "warnings": ["Nothing tests how far the two crystals would react in time, or whether this interface could be grown. Other faces, endings or oxygen contents can give very different values."], "substrate": {"formula": "Ni2Si", "space_group": "Pnma", "lattice_lengths_A": [4.913, 3.698, 6.996], "face": "(001)", "cells_in_the_ending": 1, "outer_planes_before_relaxing": "Ni, Si at 0.4 Å, Ni at 1.0 Å, Ni at 1.6 Å", "on_the_relaxed_bare_face": "each element's outermost atom lies at a depth of 0.0 Å for Ni and 0.2 Å for Si", "bare_work_function_eV": 4.57}, "film": {"formula": "VNi3", "space_group": "I4/mmm", "lattice_lengths_A": [3.484, 3.484, 7.109], "face": "(001)", "cells_in_the_ending": 1, "outer_planes_before_relaxing": "VNi, Ni₂ at 1.8 Å", "on_the_relaxed_bare_face": "each element's outermost atom lies at a depth of 0.0 Å for V and 0.1 Å for Ni", "note": "The lattice lengths are the unstrained crystal's, and the bare levels the strained film's.", "bare_work_function_eV": 4.81}, "fit": "6 cells of VNi₃(001) on 4 of Ni₂Si(001), with [110] along [100], in 72.7 Å² and 192 atoms; the film is strained by +0.1% and −0.3% in the plane and +0.2% along its normal", "values": {"work_of_separation_J_per_m2": 4.72, "shortest_distance_across_A": 2.29, "contact_potential_eV": 0.24}, "standard_errors": {"work_of_separation_J_per_m2": 0.04, "contact_potential_eV": 0.33, "shortest_distance_across_A": 0.03}, "definitions": {"work_of_separation_J_per_m2": "The energy to part the interface into two relaxed slabs, with the film still strained.", "shortest_distance_across_A": "The shortest distance between an atom of the substrate and one of the film.", "contact_potential_eV": "The film's work function less the substrate's, on the bare faces that join.", "standard_errors": "Rough allowances for tied endings, a field in a slab, charge in r²SCAN's bands or a semimetal's gap on the k-mesh. They aren't statistical, and leave out the method's own error."}, "search": ["the learned potential PET-MAD, with D3's dispersion, relaxed 48 placings of 6 pairs of endings, and has a work of separation of 5.05 J/m² for this one", "Ni₂Si ends, before relaxing and in one cell of its face, in Ni, Si at 0.4 Å, Ni at 1.0 Å, Ni at 1.6 Å", "VNi₃ ends, before relaxing and in one cell of its face, in VNi, Ni₂ at 1.8 Å"], "other_endings": ["in the same DFT with Ni₂Si ending in Si, Ni at 0.4 Å, Ni at 1.2 Å, Si at 1.6 Å and VNi₃ ending in Ni₂, VNi at 1.8 Å, which ranks 0.13 J/m² behind: contact potential −0.41 eV and work of separation 4.64 J/m², with a bare work function of 4.99 eV for Ni₂Si, a bare work function of 4.58 eV for VNi₃ and Ni–Si nearest across (its joined cell's furthest atom, of Si, moved 0.35 Å)", "in the same DFT with Ni₂Si ending in Si, Ni at 0.4 Å, Ni at 1.2 Å, Si at 1.6 Å, which ranks 0.16 J/m² behind: contact potential −0.18 eV and work of separation 4.61 J/m², with a bare work function of 4.99 eV for Ni₂Si and Ni–Si nearest across (its joined cell's furthest atom, of Si, moved 0.36 Å)", "another pair of endings ties with the first, in this ranking or in the potential's alone, so its values could have come first"], "bonding": "shortest distance across 2.29 Å (V–Ni, the film's atom first); contacts within 1.17 times their covalent radii and 0.7 Å of both atoms' shortest: V–Ni 16.5 per nm² at 2.29–3.09 Å, Ni–Si 11.0 per nm² at 2.30–2.73 Å, Ni–Ni 15.1 per nm² at 2.36–2.66 Å, V–Si 11.0 per nm² at 2.51–2.75 Å", "structure": {"cell_A": [[0.0, 4.913, 0.0], [-14.792, 0.0, 0.0], [0.0, 0.0, 40.32]], "symbols": "Ni Si Ni Ni Si Ni Ni Si Ni Ni Si Ni Ni Si Ni Ni Si Ni Ni Si Ni Ni Si Ni Ni Si Ni Ni Si Ni Ni Si Ni Ni Si Ni Ni Si Ni Ni Si Ni Ni Si Ni Ni Si Ni Ni Si Ni Ni Si Ni Ni Si Ni Ni Si Ni Ni Si Ni Ni Si Ni Ni Si Ni Ni Si Ni Ni Si Ni Ni Si Ni Ni Si Ni Ni Si Ni Ni Si Ni Ni Si Ni Ni Si Ni Ni Si Ni Ni Ni V Ni Ni Ni V Ni Ni Ni V Ni Ni Ni V Ni Ni Ni V Ni Ni Ni V Ni Ni Ni V Ni Ni Ni V Ni Ni Ni V Ni Ni Ni V Ni Ni Ni V Ni Ni Ni V Ni Ni Ni V Ni Ni Ni V Ni Ni Ni V Ni Ni Ni V Ni Ni Ni V Ni Ni Ni V Ni Ni Ni V Ni Ni Ni V Ni Ni Ni V Ni Ni Ni V Ni Ni Ni V Ni Ni Ni V Ni", "substrate_atoms": 96, "positions_from_the_learned_potential_A": [[-10.17, 1.61, 6.77], [-10.17, 3.96, 6.98], [-8.32, 0.25, 7.71], [-8.32, 2.74, 8.07], [-10.17, 1.53, 8.94], [-10.17, 4.1, 9.28], [-8.32, 0.86, 10.11], [-8.32, 3.45, 10.44], [-10.17, 2.25, 11.16], [-10.17, 4.7, 11.72], [-8.32, 1.03, 12.37], [-8.32, 3.3, 12.75], [-10.17, 1.62, 13.59], [-10.17, 3.89, 13.97], [-8.32, 0.22, 14.64], [-8.31, 2.66, 15.18], [-10.17, 1.39, 15.87], [-10.17, 4.02, 16.21], [-8.27, 0.85, 17.12], [-8.24, 3.38, 17.4], [-10.17, 2.19, 18.09], [-10.17, 4.71, 18.48], [-8.44, 0.96, 19.41], [-8.58, 3.34, 19.6], [-6.47, 1.61, 6.77], [-6.47, 3.96, 6.98], [-4.62, 0.25, 7.71], [-4.62, 2.74, 8.07], [-6.47, 1.53, 8.94], [-6.47, 4.1, 9.28], [-4.62, 0.86, 10.11], [-4.62, 3.45, 10.44], [-6.47, 2.25, 11.16], [-6.47, 4.7, 11.72], [-4.62, 1.03, 12.37], [-4.62, 3.3, 12.75], [-6.47, 1.62, 13.59], [-6.47, 3.89, 13.97], [-4.62, 0.22, 14.64], [-4.64, 2.66, 15.18], [-6.47, 1.55, 15.93], [-6.47, 4.16, 16.24], [-4.68, 0.85, 17.12], [-4.7, 3.39, 17.39], [-6.45, 2.15, 18.59], [-6.48, 4.6, 18.85], [-4.46, 0.88, 19.42], [-4.35, 3.25, 19.58], [-2.77, 1.61, 6.77], [-2.77, 3.96, 6.98], [-0.93, 0.25, 7.71], [-0.92, 2.74, 8.07], [-2.77, 1.53, 8.94], [-2.77, 4.1, 9.28], [-0.92, 0.86, 10.11], [-0.92, 3.45, 10.44], [-2.77, 2.25, 11.16], [-2.77, 4.7, 11.72], [-0.92, 1.03, 12.37], [-0.92, 3.3, 12.75], [-2.77, 1.62, 13.59], [-2.77, 3.89, 13.97], [-0.92, 0.21, 14.64], [-0.92, 2.65, 15.17], [-2.78, 1.38, 15.87], [-2.78, 4.0, 16.18], [-0.88, 0.84, 17.11], [-0.87, 3.4, 17.38], [-2.78, 2.18, 18.05], [-2.77, 4.69, 18.43], [-1.08, 0.89, 19.41], [-1.19, 3.25, 19.57], [-13.87, 1.61, 6.77], [-13.87, 3.96, 6.98], [-12.02, 0.25, 7.71], [-12.02, 2.74, 8.07], [-13.87, 1.53, 8.94], [-13.87, 4.1, 9.28], [-12.02, 0.86, 10.11], [-12.02, 3.45, 10.44], [-13.87, 2.25, 11.16], [-13.87, 4.7, 11.72], [-12.02, 1.03, 12.37], [-12.02, 3.3, 12.75], [-13.87, 1.62, 13.59], [-13.87, 3.89, 13.97], [-12.02, 0.22, 14.64], [-12.03, 2.66, 15.18], [-13.87, 1.54, 15.93], [-13.87, 4.14, 16.24], [-12.07, 0.85, 17.11], [-12.08, 3.39, 17.39], [-13.88, 2.17, 18.5], [-13.86, 4.63, 18.86], [-11.91, 0.98, 19.41], [-11.76, 3.33, 19.6], [-6.46, 0.86, 33.55], [-8.93, 0.86, 33.55], [-7.7, 2.09, 31.9], [-7.7, 4.55, 31.89], [-8.93, 0.86, 30.1], [-6.47, 0.86, 30.11], [-7.7, 4.55, 28.35], [-7.7, 2.09, 28.35], [-6.47, 0.86, 26.57], [-8.93, 0.86, 26.57], [-7.73, 2.08, 24.81], [-7.71, 4.54, 24.8], [-8.96, 0.83, 23.0], [-6.46, 0.86, 23.09], [-7.61, 4.49, 21.35], [-7.67, 2.02, 21.32], [-11.39, 0.86, 33.55], [-13.86, 0.86, 33.55], [-12.63, 2.09, 31.9], [-12.63, 4.55, 31.89], [-13.86, 0.86, 30.1], [-11.4, 0.86, 30.11], [-12.63, 4.55, 28.35], [-12.63, 2.09, 28.35], [-11.4, 0.86, 26.57], [-13.86, 0.86, 26.57], [-12.6, 2.08, 24.81], [-12.61, 4.54, 24.81], [-13.86, 0.86, 23.09], [-11.37, 0.83, 23.01], [-12.72, 4.5, 21.35], [-12.65, 2.02, 21.33], [-8.93, 3.32, 33.55], [-11.4, 3.32, 33.55], [-10.16, 4.55, 31.9], [-10.16, 2.09, 31.89], [-11.4, 3.32, 30.1], [-8.93, 3.32, 30.11], [-10.16, 2.09, 28.35], [-10.16, 4.55, 28.35], [-8.93, 3.32, 26.57], [-11.4, 3.32, 26.57], [-10.16, 4.54, 24.8], [-10.16, 2.08, 24.8], [-11.37, 3.3, 22.99], [-8.96, 3.3, 22.98], [-10.17, 2.1, 21.13], [-10.17, 4.61, 21.03], [-1.53, 0.86, 33.55], [-4.0, 0.86, 33.55], [-2.77, 2.09, 31.9], [-2.77, 4.55, 31.89], [-4.0, 0.86, 30.1], [-1.54, 0.86, 30.11], [-2.77, 4.55, 28.35], [-2.77, 2.09, 28.35], [-1.54, 0.86, 26.57], [-4.0, 0.86, 26.57], [-2.77, 2.1, 24.78], [-2.77, 4.56, 24.78], [-3.98, 0.89, 22.98], [-1.56, 0.89, 22.98], [-2.77, 4.5, 21.11], [-2.77, 2.02, 21.04], [-13.86, 3.32, 33.55], [-1.53, 3.32, 33.55], [-0.3, 4.55, 31.9], [-0.3, 2.09, 31.89], [-1.54, 3.32, 30.1], [-13.86, 3.32, 30.11], [-0.3, 2.09, 28.35], [-0.3, 4.55, 28.35], [-13.86, 3.32, 26.57], [-1.54, 3.32, 26.57], [-0.33, 4.56, 24.81], [-0.32, 2.1, 24.8], [-1.55, 3.34, 22.96], [-13.86, 3.33, 23.08], [-0.19, 2.16, 21.35], [-0.27, 4.64, 21.26], [-4.0, 3.32, 33.55], [-6.46, 3.32, 33.55], [-5.23, 4.55, 31.9], [-5.23, 2.09, 31.89], [-6.47, 3.32, 30.1], [-4.0, 3.32, 30.11], [-5.23, 2.09, 28.35], [-5.23, 4.55, 28.35], [-4.0, 3.32, 26.57], [-6.47, 3.32, 26.57], [-5.2, 4.56, 24.81], [-5.21, 2.1, 24.8], [-6.47, 3.33, 23.08], [-3.98, 3.34, 22.97], [-5.34, 2.16, 21.36], [-5.27, 4.63, 21.26]], "relaxed_positions_A": [[-10.17, 1.61, 6.77], [-10.17, 3.96, 6.98], [-8.32, 0.25, 7.71], [-8.32, 2.74, 8.07], [-10.17, 1.53, 8.94], [-10.17, 4.1, 9.28], [-8.32, 0.86, 10.11], [-8.32, 3.45, 10.44], [-10.17, 2.25, 11.16], [-10.17, 4.7, 11.72], [-8.32, 1.03, 12.37], [-8.32, 3.3, 12.75], [-10.17, 1.62, 13.59], [-10.17, 3.89, 13.97], [-8.32, 0.22, 14.62], [-8.31, 2.67, 15.22], [-10.17, 1.39, 15.88], [-10.16, 4.04, 16.23], [-8.27, 0.86, 17.12], [-8.26, 3.43, 17.44], [-10.17, 2.2, 18.09], [-10.17, 4.72, 18.53], [-8.4, 0.98, 19.43], [-8.57, 3.32, 19.64], [-6.47, 1.61, 6.77], [-6.47, 3.96, 6.98], [-4.62, 0.25, 7.71], [-4.62, 2.74, 8.07], [-6.47, 1.53, 8.94], [-6.47, 4.1, 9.28], [-4.62, 0.86, 10.11], [-4.62, 3.45, 10.44], [-6.47, 2.25, 11.16], [-6.47, 4.7, 11.72], [-4.62, 1.03, 12.37], [-4.62, 3.3, 12.75], [-6.47, 1.62, 13.59], [-6.47, 3.89, 13.97], [-4.63, 0.22, 14.61], [-4.64, 2.66, 15.21], [-6.47, 1.5, 15.91], [-6.47, 4.12, 16.26], [-4.67, 0.85, 17.1], [-4.67, 3.44, 17.43], [-6.45, 2.18, 18.45], [-6.47, 4.64, 18.88], [-4.46, 0.89, 19.43], [-4.32, 3.22, 19.63], [-2.77, 1.61, 6.77], [-2.77, 3.96, 6.98], [-0.93, 0.25, 7.71], [-0.92, 2.74, 8.07], [-2.77, 1.53, 8.94], [-2.77, 4.1, 9.28], [-0.92, 0.86, 10.11], [-0.92, 3.45, 10.44], [-2.77, 2.25, 11.16], [-2.77, 4.7, 11.72], [-0.92, 1.03, 12.37], [-0.92, 3.3, 12.75], [-2.77, 1.62, 13.59], [-2.77, 3.89, 13.97], [-0.92, 0.21, 14.61], [-0.91, 2.66, 15.21], [-2.78, 1.38, 15.86], [-2.78, 4.03, 16.18], [-0.88, 0.85, 17.1], [-0.89, 3.45, 17.42], [-2.77, 2.19, 18.03], [-2.77, 4.68, 18.45], [-1.09, 0.89, 19.42], [-1.21, 3.22, 19.62], [-13.87, 1.61, 6.77], [-13.87, 3.96, 6.98], [-12.02, 0.25, 7.71], [-12.02, 2.74, 8.07], [-13.87, 1.53, 8.94], [-13.87, 4.1, 9.28], [-12.02, 0.86, 10.11], [-12.02, 3.45, 10.44], [-13.87, 2.25, 11.16], [-13.87, 4.7, 11.72], [-12.02, 1.03, 12.37], [-12.02, 3.3, 12.75], [-13.87, 1.62, 13.59], [-13.87, 3.89, 13.97], [-12.02, 0.22, 14.62], [-12.02, 2.67, 15.21], [-13.87, 1.49, 15.91], [-13.86, 4.12, 16.27], [-12.06, 0.86, 17.11], [-12.07, 3.44, 17.43], [-13.89, 2.2, 18.38], [-13.87, 4.65, 18.88], [-11.94, 0.99, 19.42], [-11.77, 3.32, 19.64], [-6.46, 0.85, 33.61], [-8.93, 0.85, 33.61], [-7.7, 2.08, 31.96], [-7.7, 4.53, 31.95], [-8.93, 0.85, 30.16], [-6.47, 0.85, 30.16], [-7.7, 4.54, 28.4], [-7.7, 2.08, 28.4], [-6.47, 0.85, 26.62], [-8.93, 0.85, 26.62], [-7.72, 2.07, 24.86], [-7.71, 4.53, 24.85], [-8.95, 0.82, 23.05], [-6.47, 0.84, 23.14], [-7.61, 4.46, 21.38], [-7.68, 1.98, 21.36], [-11.39, 0.85, 33.61], [-13.86, 0.85, 33.61], [-12.63, 2.08, 31.96], [-12.63, 4.53, 31.95], [-13.86, 0.85, 30.16], [-11.4, 0.85, 30.16], [-12.63, 4.54, 28.4], [-12.63, 2.08, 28.4], [-11.4, 0.85, 26.62], [-13.86, 0.85, 26.62], [-12.6, 2.08, 24.86], [-12.61, 4.53, 24.85], [-13.86, 0.84, 23.14], [-11.37, 0.82, 23.06], [-12.72, 4.46, 21.39], [-12.65, 1.98, 21.38], [-8.93, 3.31, 33.61], [-11.39, 3.31, 33.61], [-10.16, 4.54, 31.96], [-10.16, 2.08, 31.95], [-11.4, 3.31, 30.16], [-8.93, 3.31, 30.16], [-10.16, 2.08, 28.4], [-10.16, 4.54, 28.4], [-8.93, 3.31, 26.62], [-11.4, 3.31, 26.62], [-10.16, 4.52, 24.85], [-10.16, 2.07, 24.84], [-11.36, 3.29, 23.03], [-8.96, 3.29, 23.03], [-10.17, 2.1, 21.18], [-10.17, 4.64, 21.07], [-1.53, 0.85, 33.61], [-4.0, 0.85, 33.61], [-2.77, 2.08, 31.96], [-2.77, 4.53, 31.95], [-4.0, 0.85, 30.16], [-1.53, 0.85, 30.16], [-2.77, 4.54, 28.4], [-2.77, 2.08, 28.4], [-1.53, 0.85, 26.62], [-4.0, 0.85, 26.62], [-2.77, 2.09, 24.83], [-2.77, 4.54, 24.82], [-3.99, 0.87, 23.03], [-1.55, 0.87, 23.03], [-2.77, 4.5, 21.16], [-2.77, 2.0, 21.11], [-13.86, 3.31, 33.61], [-1.53, 3.31, 33.61], [-0.3, 4.54, 31.96], [-0.3, 2.08, 31.95], [-1.53, 3.31, 30.16], [-13.86, 3.31, 30.16], [-0.3, 2.08, 28.4], [-0.3, 4.54, 28.4], [-13.86, 3.31, 26.62], [-1.53, 3.31, 26.62], [-0.33, 4.54, 24.86], [-0.32, 2.09, 24.84], [-1.54, 3.33, 23.01], [-13.86, 3.32, 23.12], [-0.18, 2.15, 21.39], [-0.25, 4.66, 21.27], [-4.0, 3.31, 33.61], [-6.46, 3.31, 33.61], [-5.23, 4.54, 31.96], [-5.23, 2.08, 31.95], [-6.47, 3.31, 30.16], [-4.0, 3.31, 30.16], [-5.23, 2.08, 28.4], [-5.23, 4.54, 28.4], [-4.0, 3.31, 26.62], [-6.47, 3.31, 26.62], [-5.2, 4.54, 24.86], [-5.21, 2.09, 24.84], [-6.47, 3.31, 23.12], [-3.99, 3.33, 23.01], [-5.35, 2.15, 21.4], [-5.29, 4.66, 21.27]], "largest_force_eV_per_A": 0.058}, "run_times": ["structure search with the learned potential PET-MAD and D3 (192 atoms): 363 s on 16 vCPUs (AMD EPYC).", "r²SCAN+rVV10 relaxation of a slab in our DFT code, 7 runs (96 to 192 atoms): 142 to 1,438 s each on 16 vCPUs (AMD EPYC, Intel Xeon).", "r²SCAN+rVV10 single point of a slab in our DFT code, 7 runs (96 to 192 atoms): 89 to 1,037 s each on 16 vCPUs (Intel Xeon)."]}